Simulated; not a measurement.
{"formula": "Ti3Pd2Cu", "space_group": "Cmmm", "property": "magnetic moments under pressure", "method": {"name": "r²SCAN, from cells of slightly less and more volume with the shape and atoms relaxed, at 0 K", "program": "dft", "known_error": "In our tests of r²SCAN on three strongly magnetic metals, the net moment's fall with pressure was within 12% of the measured one in two of them, but three times too small in YFe₂, and in 29 crystals whose d ln m/d ln V was 1 or more, another meta-GGA found no magnetic order in half, and typically differed by a factor of two in the rest."}, "notes": ["The remaining notes are on the crystal's structure and ground state.", "r²SCAN can give a metal moments that are too large, or that the real one lacks, and can choose the wrong order."], "structure": {"cell": {"a": 3.923, "b": 11.841, "c": 3.876}, "sites": [["Ti", "2a", 0, 0, 0], ["Ti", "4i", 0, 0.336, 0], ["Pd", "4j", 0, 0.1638, 0.5], ["Cu", "2c", 0.5, 0, 0.5]], "relaxed_in": "r²SCAN", "starting_structure": "a calculated one from the Alexandria database"}, "values": {"log_moment_slope_with_log_volume": 0.9, "hydrostatic_bulk_modulus_GPa": 151}, "ground_state": {"method": "r²SCAN", "program": "dft", "energy_above_hull_meV_per_atom": 66, "magnetic_order": "antiferromagnetic"}, "notes_on_the_results": {"notes": ["With 2% less and more volume (steps of 0.02 in ln V), and the shape and atoms relaxed, in the same magnetic order, the pressure changes by +3.16 and −2.88 GPa, which is a bulk modulus of 151 GPa. Each 1% of volume changes a by 0.40%, b by 0.39% and c by 0.21%.", "The integral of the spin density's size, which is 0.41 μB per atom, changes by −1.76% when squeezed and by +1.85% when stretched, so d ln m/d ln V is 0.90."]}, "run_times": {"this_property": ["r²SCAN relaxation in a fixed cell, 8 runs (12 atoms, 540 k-points, spin-polarised): from 19 s (1 step) to 83 s (4 steps) on 16 vCPUs, summing to 6.0 min."]}}